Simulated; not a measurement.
{"formula": "CaSiN2", "space_group": "I-42d", "property": "effective masses", "method": {"name": "r²SCAN without spin–orbit coupling or phonons, as the bare bands' conductivity masses, averaged over each edge's carriers at 300 K", "program": "The DFT code and BoltzTraP2 26.3.1", "known_error": "In our tests against HSE06 with spin–orbit coupling, r²SCAN's mean masses were 8% off for the electrons of 12 semiconductors and 13% off for the holes of nine, which were mostly too light."}, "notes": ["A carrier's mass is the harmonic mean over directions.", "The distance to the next band is the least at one k-point, among the states within 0.1 eV of the edge.", "Coordinates of k are in the reciprocal axes of the conventional cell.", "The remaining notes are on the crystal's structure and ground state.", "The gap in r²SCAN is typically 20 to 30% too narrow, by our tests."], "values": {"electron_mass_mₑ": 1.7, "electron_masses_by_direction_mₑ": {"in the ab plane": 1.8, "along c": 1.6}, "electron_density_of_states_mass_mₑ": 6.1, "effective_density_of_conduction_states_at_300_K_per_cm3": 3.8e+20, "conduction_bottom_at": "near k = (0.29, 0.29, 0.53)", "distance_to_the_next_conduction_band_eV": 0.51, "hole_mass_mₑ": 1.7, "hole_masses_by_direction_mₑ": {"in the ab plane": 1.2, "along c": 5.9}, "hole_density_of_states_mass_mₑ": 3.5, "effective_density_of_valence_states_at_300_K_per_cm3": 1.7e+20, "valence_top_at": "zone-boundary point k = (0, 0, 1)", "distance_to_the_next_valence_band_eV": 0.0}, "structure": {"cell": {"a": 5.23, "c": 7.008}, "sites": [["Ca", "4a", 0, 0, 0], ["Si", "4b", 0, 0, 0.5], ["N", "8d", 0.3534, 0.25, 0.125]], "relaxed_in": "r²SCAN", "starting_structure": "a calculated one from the Open Quantum Materials Database"}, "ground_state": {"method": "r²SCAN", "program": "dft", "energy_above_hull_meV_per_atom": 17, "magnetic_order": "none"}, "notes_on_the_results": {"notes": ["Two bands meet at the valence top.", "The remaining notes are on the crystal's structure and ground state.", "The crystal lies 17 meV per atom above another structure of this formula, one from our own calculations in space group P2_12_12_1."]}, "run_times": {"this_property": ["r²SCAN single point with band energies, 5 runs (8 atoms, 5×5×5 k-mesh): from 5 s (bands at 2 k-points) to 25 s (bands at 250 k-points) on 4 vCPUs (AMD EPYC), summing to 73 s.", "r²SCAN single point with band energies, 2 runs (8 atoms, 5×5×5 k-mesh, bands at 320 k-points): 10 to 11 s each on 16 vCPUs (AMD EPYC).", "BoltzTraP2, band interpolation and Boltzmann transport (8 atoms, 6 bands, 619 irreducible k-points): 29 s on 4 vCPUs (Intel Xeon).", "Together these used 12 vCPU-minutes."]}}